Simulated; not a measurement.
{"formula": "InAlAs2", "space_group": "P-4m2", "property": "relaxed structure and formation energy", "method": {"name": "r²SCAN+rVV10", "program": "dft", "known_error": "On compounds with a large volume per atom in our tests, it missed measured formation enthalpies by 0.06 eV per atom and volumes by 1.7% on average. Its competing phases and elements may have used one too. Put on one zero, their energies agreed within 0.13 meV per atom in nine of ten, but about one magnetic run in fifty ended in another state."}, "notes": ["A learned potential took the relaxation's first steps, and DFT finished it. No distortion of lower symmetry was looked for, except any that an order of spins or orbitals brings, so the crystal may be unstable against one.", "The hull is built from a list of measured and predicted phases of these elements, in the same method. Most of those were relaxed by a learned potential and then loosely by DFT, which in a few left the potential's cell as it was.", "The formation energy is relative to fcc In, fcc Al and grey As.", "The gap in r²SCAN+rVV10 is typically 20 to 30% too narrow, by our tests."], "structure": {"cell": {"a": 4.144, "c": 5.875}, "sites": [["In", "1a", 0, 0, 0], ["Al", "1c", 0.5, 0.5, 0.5], ["As", "2g", 0, 0.5, 0.2714]], "relaxed_in": "r²SCAN+rVV10", "before_relaxation": {"source": "a calculated one, made by putting other elements into a structure from the Materials Project or the Crystallography Open Database and relaxing it with the learned potential PET-OMat", "space_group": "P-4m2", "cell": {"a": 4.211, "c": 5.945}, "sites": [["In", "1a", 0, 0, 0], ["Al", "1c", 0.5, 0.5, 0.5], ["As", "2g", 0, 0.5, 0.2719]]}}, "values": {"formation_energy_eV_per_atom": -0.472, "energy_above_hull_meV_per_atom": 12, "cohesive_energy_eV_per_atom": 3.6, "band_gap_eV": 1.24, "gap_is_direct": true, "least_direct_gap_eV": 1.24, "density_g_per_cm3": 4.8, "volume_Å3_per_atom": 25.22, "magnetic_order": "none", "dimensions_of_bonding": 3, "is_polar": false, "nearest_neighbours_Å": {"Al–As": 2.47, "In–As": 2.61}, "neighbours": {"In": "4 As at 2.61 Å [InAs₄ tetrahedron, angles 105 to 112°]", "Al": "4 As at 2.47 Å [AlAs₄ tetrahedron, angles 107 to 114°]", "As": "2 Al at 2.47 Å and 2 In at 2.61 Å"}, "lowest_mixture_of_other_formulas": [{"formula": "AlAs", "space_group": "F-43m", "share_of_atoms": 0.5, "formation_energy_eV_per_atom": -0.608, "structure_is_from": "the Materials Project"}, {"formula": "InAs", "space_group": "F-43m", "share_of_atoms": 0.5, "formation_energy_eV_per_atom": -0.36, "structure_is_from": "the Materials Project"}], "energy_above_that_mixture_meV_per_atom": 12}, "notes_on_the_results": {"notes": ["Through its 4 As, In shares corners with 4 In (In–As–In 105°) and 8 Al. Through its 4 As, Al shares corners with 8 In and 4 Al (Al–As–Al 114°).", "Another structure of this formula, one from Alexandria in space group I-42d, lies 12 meV per atom below the crystal. That structure has a formation energy of −0.484 eV per atom and 25.2 Å³ per atom, and is listed with 8 atoms in its primitive cell. On its own mesh of k-points, that structure's gap is 1.3 eV in r²SCAN+rVV10.", "No moments survive from a start with parallel spins.", "The band gap is direct, at Γ."]}, "run_times": {"relaxation_and_ground_state": ["r²SCAN+rVV10 single point, 2 runs (4 atoms): 5 s (392 k-points) and 6 s (96 k-points, spin-polarised) on 4 vCPUs (AMD EPYC).", "r²SCAN+rVV10 relaxation (4 atoms, 96 k-points, 5 steps): 6 s on 4 vCPUs (AMD EPYC).", "r²SCAN+rVV10 single point with band energies, 2 runs (4 atoms, 96 k-points): 4 s (bands at 14 k-points) and 5 s (bands at 78 k-points) on 4 vCPUs (AMD EPYC).", "Together these used 1.7 vCPU-minutes."]}}